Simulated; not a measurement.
{"fragment": "HCl", "formula": "HCl", "covered_by": "Cl*, 14 in the cell, or 9.6 a nm²", "face": "θ-CuAl₂(001)", "about": "Part of a network of reactions for the thermal atomic layer deposition of CuAl2 on itself. The slab was cut from the crystal at rev-vdW-DF2's lattice (a = 6.044, c = 4.870 Å), and is 7.1 Å thick, with its lowest 55% of atoms held and Al outermost. In rev-vdW-DF2 it had the lowest surface energy of 29 endings of 9 low-index faces that aren't polar, each in its smallest cell, at chemical potentials midway between those of the film's equilibria with its two neighbouring solids. In rev-vdW-DF2's tests of this slab with Cl, CO and an adatom, a finer k-mesh than the energies' moved an energy of adsorption by up to 0.07 eV (5.8%), a wider cell (where the site was the same) by 0.02 eV (1.8%), and more held layers by 0.10 eV (8.0%), where the percentages are of those energies' mean size. The film is taken to be this form of the crystal, though it may grow in another, or be amorphous.", "method": "Plane-wave PAW DFT in our DFT code. rev-vdW-DF2 made the structures and vibrations, from starts that learned potentials proposed, and r²SCAN+rVV10, optB88-vdW and RPBE are single points on those structures. optB88-vdW is close kin to rev-vdW-DF2, so their agreement shows little. RPBE has no dispersion, so it binds large fragments too weakly, to the slab and to each other. A star marks what is adsorbed. Energies are electronic, with no zero-point energy unless they say so. PET-MAD ran with D3 dispersion. The slab is Al64Cu24, with its lowest 48 atoms held, in a cell of 1.46 nm² by 25 Å, with a dipole correction. Its k-mesh is 3×3 for structures and 3×3 for energies, which are extrapolated from a Gaussian smearing of 0.2 eV. Each energy had a search for lower electronic states. rev-vdW-DF2's also tested for a magnet, and the other methods have spin only where it found one. In a bond or a structure the slab's atoms are marked (s) and the layer's (l), and z is from the slab's highest atom under the layer alone. Atoms count as bonded within 1.22 times the sum of their covalent radii plus 0.1 Å, and hollows of different stacking aren't told apart. Wavenumbers are with the slab held still, so by the reduced mass the stretch of a bond to one of its atoms is too low, by up to about half where that atom is much the lighter. The layer is held still too, so the stretch of a heavy atom's bond to one of its light atoms can be several times too low. The layer's copies are spectators, and whatever the equation names is added to them. Every structure has that same count, which stay whole on the slab but are arranged anew, and its energy is taken against the layer alone, as its own search arranged it, which needn't be the lowest way. What is added can squeeze the spectators into the rest of a small cell, which can cost more than on a wide face at this coverage. Only a metal atom that is added, bare or in a complex, may bond to spectators, and not if one of its ligands is their like. Any other bond to one counts as another species, and so as another step. Whether such a layer would form, or last at a process's temperature, isn't tested here.", "the_layer_alone_in_rev-vdW-DF2": {"copies_by_their_bonds": {"Cl to 2 Al": 8, "Cl to 1 Al": 5, "Cl to 3 Al": 1}, "it_rebuilds_the_face": "It moves atoms of the slab by up to about 1.7 Å."}, "known_errors": ["Against 9 binding energies of H, O and small molecules on Ru, Rh and Ir, derived from measurements, the mean absolute error was 0.33 eV (29% of the mean size) in rev-vdW-DF2, 0.49 (43%) in r²SCAN+rVV10, 0.33 (29%) in optB88-vdW and 0.29 (25%) in RPBE. In rev-vdW-DF2, all of them were too strong. RPBE's error is mostly that of NH₃ and two alkanes, which it binds too weakly or not at all. In rev-vdW-DF2, 7 differences between them of over 0.2 eV (0.61 on average) were 25% off, and 100% had the right sign. So rev-vdW-DF2 missed our pass mark (0.2 eV and 25%, with differences under 50% off and 85% right in sign). Trends between faces are barely tested. No measured case had a halogen, a precursor or a large ligand, or was on Mo or a compound.", "That check is of clean faces. Among spectators only two values were checked, water's binding among O on Ru and CO's barrier to burning among O on Rh (with 0.44 of a layer, against the measured 0.5), and the mean absolute error was 0.18 eV (20% of the mean size) in rev-vdW-DF2, 0.33 (37%) in r²SCAN+rVV10, 0.18 (21%) in optB88-vdW and 0.27 (30%) in RPBE. These are too few for a pass.", "A lower arrangement may exist. A fragment that is no step's reactant has seldom had such a start.", "Of 161 random states and tops on covered faces, a search twice as long from another seed found one lower by over 0.1 eV for 29 (18%), by 1.12 eV at most, and only a higher one for 25. It found one for 1 of the 2 that had none.", "In 14 random cases with no spin in the narrower cells, VASP's r²SCAN+rVV10 gave the saddles' heights over their two ends within 0.008 eV of this program's on average (1.0% of their mean size), and 0.04 eV at worst."], "search": "The learned potential PET-MAD relaxed 56 starts, and then 32 changes to the lowest. Some were set aside, as one of the slab's atoms left its site (7 starts); it bonded to a spectator (5 starts); it broke up (2 starts); a spectator rose out of contact with the slab (2 starts). Another learned potential relaxed the lowest again. DFT relaxed 5 of the proposed structures.", "reaction": "HCl(g) → HCl*", "its_energy_eV": {"covered": {"rev-vdW-DF2": -0.37, "r²SCAN+rVV10": -0.46, "optB88-vdW": -0.49, "RPBE": 0.07, "range": "0.56 eV, 161% of their mean size (0.12 eV without RPBE)", "signs": "differ, but only by RPBE's"}}, "in_rev-vdW-DF2": {"bonded": "it lies clear of the slab", "bonds_to_the_slab_Å": "none, and the nearest contact is 3.46 Å", "own_bonds_Å": {"Cl1–H2": 1.31}, "bader_charge_e": -0.03, "bader_charges_e": {"Cl1": -0.35, "H2": 0.32}, "work_function_eV": {"the_layer_alone": 5.3, "with_it": 5.36}, "wavenumbers_cm-1": "43 58 102 360 403 2541", "to_the_nearest_spectators_Å": ["H2–Cl(l) 2.18", "Cl1–Cl(l) 3.51", "Cl1–Cl(l) 3.51"], "structure_Å": "Cl1 0.00 0.00 2.71; H2 1.02 0.72 2.30; Cl(l) 2.44 2.05 1.33; Cl(l) -2.27 -1.90 0.82; Cl(l) -2.73 1.04 0.76"}, "notes": ["So that value says nothing of the layer's effect, and isn't given."], "notes_on_the_results": {"doubts": ["HCl*, with the layer, moves an atom of the slab by about 1.95 Å, so it doesn't simply lie on the face as that was cut."]}, "run_times": ["a search for a fragment's layers with the learned potential PET-MAD (108 atoms): 1,717 s on 16 vCPUs (AMD EPYC).", "anneals by molecular dynamics, and relaxations with a learned potential, and not DFT (102 atoms): 121 s on one shared H100.", "relaxations with a learned potential, and not DFT, 2 runs (102 to 104 atoms): 2 s each on one shared H100.", "rev-vdW-DF2 relaxation of a slab in our DFT code, 10 runs (102 to 104 atoms): 93 to 990 s each on 16 vCPUs (AMD EPYC, Intel Xeon).", "rev-vdW-DF2 single point on a slab in our DFT code, with a search for lower electronic states, 4 runs (102 to 104 atoms): 52 to 334 s each on 16 vCPUs (AMD EPYC).", "a search for a fragment's poses with the learned potential PET-MAD (90 atoms): 211 s on 16 vCPUs (AMD EPYC).", "a search for a fragment's poses among spectators with the learned potential PET-MAD (104 atoms): 410 s on 16 vCPUs (Intel Xeon).", "r²SCAN+rVV10 single point on a slab in our DFT code, with a search for lower electronic states, 2 runs (102 to 104 atoms): 184 to 253 s each on 16 vCPUs (Intel Xeon).", "optB88-vdW single point on a slab in our DFT code, with a search for lower electronic states, 2 runs (102 to 104 atoms): 53 to 59 s each on 16 vCPUs (AMD EPYC).", "RPBE single point on a slab in our DFT code, with a search for lower electronic states, 2 runs (102 to 104 atoms): 37 to 51 s each on 16 vCPUs (AMD EPYC).", "rev-vdW-DF2 force constants of an adsorbate by finite differences in our DFT code (104 atoms): 571 s on 16 vCPUs (Intel Xeon)."]}